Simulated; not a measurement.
{"formula": "CrTiBr6", "space_group": "C2/c", "property": "relaxed structure and formation energy", "method": {"name": "r²SCAN+U+rVV10 (U = 1 eV on Cr and 1.4 eV on Ti)", "program": "dft", "known_error": "On oxides and halides with a U in our tests, it missed measured formation enthalpies by 0.03 eV per atom and volumes by 2% on average. Its competing phases and elements may have used any of our builds. Put on one zero, their energies agreed within 0.13 meV per atom in nine of ten, but about one magnetic run in fifty ended in another state."}, "notes": ["A learned potential took the relaxation's first steps, and DFT finished it. No distortion of lower symmetry was looked for, except any that an order of spins or orbitals brings, so the crystal may be unstable against one.", "The hull is built from a list of measured and predicted phases of these elements, in the same method. Most of those were relaxed by a learned potential and then loosely by DFT, which in a few left the potential's cell as it was.", "The energies of the metals with a U, and of O₂, F₂ and Cl₂, each have a shift that is fitted to measured formation enthalpies.", "A label such as Br1 counts that element's sites, in the structure's order.", "The crystal's structure is within 0.1 Å of space group P-31c.", "Through its 6 Br, Cr shares edges with 3 Ti. Through its 6 Br, Ti shares edges with 3 Cr.", "The formation energy is relative to Cr's fitted energy, Ti's fitted energy and solid Br₂.", "Our list of phases has no other structure of this formula, so none was compared.", "Its gap is called direct or indirect in the zone of the magnetic cell, which is twice as large as the crystal's primitive cell and folds its bands.", "In our tests on five chlorides and bromides, the gap in r²SCAN with a U was up to 1.5 eV too narrow.", "r²SCAN+U+rVV10 can choose the wrong magnetic order, or give one to a crystal that really has none.", "With a U, an order of the d orbitals can distort a crystal far more than it really does."], "caution": "Some of these results are doubtful; see the notes after them.", "structure": {"cell": {"a": 6.452, "b": 11.166, "c": 12.356, "beta": 90.22}, "sites": [["Cr", "4e", 0, 0.0022, 0.25], ["Ti", "4e", 0, 0.6673, 0.25], ["Br", "8f", 0.1498, 0.1614, 0.8675], ["Br", "8f", 0.17, 0.1556, 0.3692], ["Br", "8f", 0.1814, 0.4911, 0.8678]], "relaxed_in": "r²SCAN+U+rVV10 (U = 1 eV on Cr and 1.4 eV on Ti)", "before_relaxation": {"source": "a calculated one, made by putting other elements into a structure from the Materials Project or the Crystallography Open Database and relaxing it with the learned potential PET-OMat", "space_group": "P-31c", "cell": {"a": 6.554, "c": 14.161}, "sites": [["Cr", "2a", 0, 0, 0.25], ["Ti", "2c", "1/3", "2/3", 0.25], ["Br", "12i", 0.0256, 0.3292, 0.1466]]}}, "values": {"formation_energy_eV_per_atom": -1.208, "energy_above_hull_meV_per_atom": 6, "band_gap_eV": 1.28, "gap_is_direct": false, "least_direct_gap_eV": 1.32, "density_g_per_cm3": 4.32, "volume_Å3_per_atom": 27.81, "magnetic_order": "antiferromagnetic", "kind_of_order_is_decided_in_this_method": false, "net_moment_μB_per_formula_unit": 0.0, "dimensions_of_bonding": 2, "is_polar": false, "nearest_neighbours_Å": {"Cr–Br": 2.51, "Ti–Br": 2.57}, "neighbours": {"Cr": "6 Br (2 at 2.51 and 4 at 2.52 Å) [CrBr₆ octahedron, angles 87 to 94°]", "Ti": "6 Br (2 at 2.57, 2 at 2.59 and 2 at 2.60 Å) [TiBr₆ octahedron, angles 85 to 93°]", "Br1": "1 Cr at 2.52 Å and 1 Ti at 2.59 Å (Cr–Br–Ti 94°)", "Br2": "1 Cr at 2.51 Å and 1 Ti at 2.60 Å (Cr–Br–Ti 93°)", "Br3": "1 Cr at 2.52 Å and 1 Ti at 2.57 Å (Cr–Br–Ti 94°)"}, "shortest_distances_of_other_pairs_Å": {"Cr–Ti": 3.72}, "lowest_mixture_of_other_formulas": [{"formula": "CrBr3", "space_group": "R-3", "share_of_atoms": 0.5, "formation_energy_eV_per_atom": -0.996, "structure_is_from": "the Materials Project"}, {"formula": "TiBr3", "space_group": "P-1", "share_of_atoms": 0.5, "formation_energy_eV_per_atom": -1.432, "structure_is_from": "the Materials Project"}], "energy_above_that_mixture_meV_per_atom": 6}, "notes_on_the_results": {"notes": ["The lowest orders lie so close that the rougher and the final runs rank them differently, so the kind of order isn't decided.", "The crystal's relaxation began in space group P-31c with 16 atoms in the primitive cell, and didn't keep that symmetry.", "The strongest bonds, judged by their lengths, form layers, and the shortest contact between those is Br–Br at 3.84 Å.", "Occupations of the d shells' natural orbitals, out of 1 for each spin, with U = 1 eV on Cr and 1.4 eV on Ti: Cr, majority 0.99 × 3, 0.43, 0.42 and minority 0.26, 0.25, 0.08, 0.07 × 2; Ti, majority 0.98, 0.30, 0.26, 0.10 × 2 and minority 0.25, 0.24, 0.09, 0.08, 0.06.", "The electrons with a U may settle in several states, and this is the lowest that a search found in this cell. The orbitals with a U have less symmetry than the starting structure, and the atoms were free to follow."]}, "run_times": {"relaxation_and_ground_state": ["r²SCAN+U+rVV10 single point, 15 runs: from 19 s to 3.9 min (both of those: 32 atoms, 12 k-points, spin-polarised, light settings) on 4 vCPUs, summing to 15 min.", "r²SCAN+U+rVV10 single point, 23 runs (spin-polarised, light settings): from 9 s (16 atoms, 24 k-points) to 1.7 min (32 atoms, 54 k-points) on 16 vCPUs, summing to 9.3 min.", "r²SCAN+U+rVV10 search for the lowest filling of the orbitals, 3 runs (spin-polarised, light settings): from 9.4 min (32 atoms, 4 k-points) to 21 min (16 atoms, 12 k-points) on 4 vCPUs (Intel Xeon), summing to 42 min.", "r²SCAN+U+rVV10 relaxation, 3 runs (16 atoms, spin-polarised): from 30 s (24 k-points, 3 steps) to 2.5 min (24 k-points, 9 steps) on 4 vCPUs (Intel Xeon 6975P-C), summing to 4.5 min.", "r²SCAN+U+rVV10 relaxation, 3 runs (spin-polarised): from 35 s (16 atoms, 108 k-points, 2 steps) to 5.3 min (32 atoms, 54 k-points, 2 steps) on 16 vCPUs (Intel Xeon), summing to 7.7 min.", "r²SCAN+U+rVV10 relaxation (32 atoms, 12 k-points, spin-polarised, 9 steps): 9 s on one H100 GPU.", "r²SCAN+U+rVV10 single point with band energies, 3 runs (32 atoms, 54 k-points, spin-polarised): from 31 s (bands at 15 k-points) to 74 s (bands at 45 k-points) on 16 vCPUs, summing to 2.6 min.", "Together these used 9.3 vCPU-hours and 9 s of an H100."]}}